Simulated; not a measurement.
{"material": "amorphous Ge₄₉Si₈Te₂₉Se₁₄", "nominal_atomic_percent": {"Ge": 49.0, "Se": 14.0, "Si": 8.0, "Te": 29.0}, "how_its_cells_were_made": "A learned potential (a NEP) cooled 6 melts of about 100 atoms (starting temperature 1200 K) at 0.7 K/ps, under 0.3 GPa, and another, PET-MAD, annealed them. VASP, in r²SCAN+rVV10 without spin, then relaxed each glass's atoms and volume at 0 K. The melts were cooled under a load, which was chosen to bring six trial glasses near their measured densities. So fast a quench leaves more disorder than a real glass has, and the composition may really crystallise or unmix.", "cell": "Number 3 of 6. One cell's values scatter about the glass's.", "atoms_in_the_cell": {"Ge": 49, "Se": 14, "Si": 8, "Te": 29}, "structure": {"method": "A learned potential's quench, last relaxed in r²SCAN+rVV10 by our DFT code.", "cubic_cell_side_angstrom": 14.122, "positions_angstrom": {"Ge": [[0.24, 2.1, 5.72], [0.11, 4.16, 4.24], [12.28, 12.55, 4.58], [14.07, 12.33, 12.82], [7.25, 10.08, 12.7], [2.25, 10.09, 4.12], [3.68, 12.23, 12.52], [3.81, 8.77, 0.89], [5.24, 3.32, 5.82], [3.41, 6.88, 13.45], [2.34, 0.16, 3.01], [6.49, 7.16, 7.62], [2.78, 10.91, 0.35], [9.82, 8.07, 5.37], [4.26, 6.53, 11.09], [2.99, 7.94, 3.04], [10.1, 4.33, 11.54], [8.53, 10.15, 5.63], [7.14, 3.03, 13.74], [3.99, 1.95, 2.39], [11.24, 9.19, 11.13], [7.26, 8.9, 9.24], [1.78, 11.89, 2.45], [11.15, 1.05, 7.67], [10.27, 1.54, 4.08], [8.21, 0.46, 0.87], [12.25, 0.8, 5.42], [9.78, 11.98, 4.41], [7.86, 3.85, 6.25], [10.71, 4.32, 9.17], [1.33, 12.51, 6.62], [9.26, 2.69, 7.99], [4.82, 6.29, 3.83], [9.29, 3.73, 4.26], [10.13, 6.54, 8.3], [9.34, 7.86, 10.19], [1.14, 6.0, 13.87], [2.06, 0.44, 5.45], [8.45, 6.27, 6.48], [1.34, 13.12, 9.06], [8.9, 13.04, 10.64], [13.24, 9.5, 0.99], [13.39, 12.3, 10.29], [3.67, 3.18, 0.31], [5.94, 13.41, 4.61], [13.23, 11.23, 6.47], [4.1, 4.77, 7.47], [11.08, 5.98, 2.2], [11.99, 8.15, 13.24]], "Se": [[4.49, 5.34, 0.89], [5.61, 9.21, 10.91], [10.49, 0.99, 1.82], [6.49, 9.57, 4.43], [4.86, 12.15, 2.22], [6.25, 8.92, 0.89], [9.8, 7.43, 13.97], [0.85, 10.01, 13.19], [4.34, 7.03, 6.41], [2.54, 7.88, 9.88], [13.34, 6.19, 10.33], [2.66, 4.47, 11.18], [12.36, 12.29, 0.46], [1.96, 1.3, 9.43]], "Si": [[1.7, 4.75, 7.92], [9.04, 6.39, 12.06], [0.74, 2.6, 7.99], [13.55, 12.67, 2.43], [1.48, 5.91, 9.91], [8.57, 2.5, 11.83], [6.5, 10.66, 2.42], [13.17, 6.13, 12.64]], "Te": [[4.93, 2.13, 12.45], [13.48, 9.72, 9.88], [7.49, 1.74, 9.64], [0.9, 6.1, 6.0], [6.46, 1.49, 3.09], [10.16, 11.22, 12.27], [8.51, 5.11, 2.28], [14.08, 1.02, 2.28], [8.74, 11.85, 1.93], [10.65, 8.6, 3.0], [12.68, 2.55, 9.39], [6.82, 5.64, 12.87], [11.69, 8.26, 7.16], [1.95, 0.01, 13.05], [6.26, 12.66, 12.76], [6.05, 5.14, 9.23], [12.01, 3.97, 13.26], [11.56, 4.96, 4.86], [3.49, 11.03, 6.23], [4.51, 0.85, 6.61], [8.66, 14.08, 5.62], [3.23, 3.98, 4.03], [1.1, 3.45, 0.25], [0.54, 7.13, 2.08], [11.1, 12.84, 8.92], [13.97, 9.41, 4.69], [7.69, 11.15, 7.93], [10.07, 0.56, 12.49], [3.31, 11.64, 9.96]]}}, "density": {"method": "The volume that VASP's r²SCAN+rVV10 gave after the learned potential's quench.", "known_error": "It was about 4% under the measured density in 32 chalcogenide glasses and films.", "g_per_cm3": 5.06}, "thermal_conductivity": {"method": "Calculated by the harmonic theory of Allen and Feldman, in r²SCAN+rVV10 without spin, by our plane-wave PAW DFT code. That relaxed the cell's atoms again at its volume, to 0.003 eV/Å, and found its force constants by perturbation theory, at 300 eV and Γ. They were interpolated to 4×4×4 wavevectors. The long-ranged forces of the Born charges are left out in this cell, where the filled and empty levels at that k-point, which may be a defect's, lie within 0.5 eV, and the levels there are smeared by 0.05 eV. A mode's diffusivity sums its couplings to the others by the heat flux, and we gave that sum's delta function a Gaussian's standard deviation of 0.41 meV, which is four spacings of the lower half of the modes. The modes have Bose–Einstein statistics, and the structure is frozen at every temperature. Anharmonicity, the long free paths of sound waves, any electrons' heat and a film's interfaces are left out.", "known_error": "It usually reads low, and it failed its check on changes. For about 35 chalcogenide glasses and films at room temperature, it gave a median of about 0.75 of the measured value, and 0.6 to 1.15 for eight in ten. Most bulk selenides read about 0.7, as did Ge₂Sb₂Te₅, the best-measured film, while one laboratory's films and two Te-rich glasses mostly read high. It followed the changes among bulk Ge–Ga–Se glasses, but among like tellurides it did worse than assuming none. Other temperatures are unchecked, and many such glasses soften or crystallise below 600 K.", "at_300_k_w_per_m_k": 0.192, "along_x_y_and_z_at_300_k_w_per_m_k": [0.187, 0.196, 0.192], "by_temperature_w_per_m_k": {"100 K": 0.173, "150 K": 0.184, "200 K": 0.189, "250 K": 0.191, "300 K": 0.192, "400 K": 0.193, "500 K": 0.194, "600 K": 0.194}}, "run_times": ["r²SCAN+rVV10 relaxation, perturbation theory and Allen–Feldman sums in our DFT code (100 atoms): 778 s on 16 vCPUs (AMD EPYC)."]}